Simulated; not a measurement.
{"material": "HfO2 with Y on 6.25% of the cation sites and compensating vacancies on 1.56% of the O sites, as a (001) film at +2% biaxial strain", "series": ["Fluorite oxides with 2 Y on cation sites and 1 anion vacancy, in a cell of 32 formula units, as a (001) film at +2% strain: the host changes", "HfO2 with 2 X on cation sites and 1 anion vacancy, in a cell of 32 formula units, as a (001) film at +2% strain: the element X changes", "HfO2 with 2 Y on cation sites and 1 anion vacancy, in a cell of 32 formula units, as a (001) film: the strain changes", "HfO2 with 2n Y on cation sites and n anion vacancies, in a cell of 32 formula units, as a (001) film at +2% strain: the number n changes"], "method": "Plane-wave PAW DFT in our DFT code, with static nuclei, in a neutral periodic cell of 32 formula units, Hf30Y2O63. Structures were searched with the learned potential PET-MAD, which also proposed the steps, and relaxed on r²SCAN+rVV10's forces at the k-point (¼, ¼, ¼). Values in r²SCAN, PBEsol and LDA are each relaxed again in that functional, on its own lattice, and HSE06's are single points on the r²SCAN+rVV10 structures. Energies, gaps and charges are taken on four k-points that include Γ, after a search for lower electronic states, which also tries spin in the main method, and in the others if the gap is narrow. A gap is between the last filled and the first empty level there, a defect's included. The smooth cutoff is centred at 570 eV, or 510 eV in HSE06. The film is a bulk cell with no surfaces, whose plane is held at this strain from the same composition's stress-free polar phase (positive is tensile). It can stretch and shear out of that plane. The polar phase's long axis is a, its polar and spacer layers alternate along b, and its polar axis is c. Space groups are those of the pure oxides. The starting state was tested for a plateau by relaxing its atoms further, towards 0.001 eV/Å, and then its cell if they moved, and any fall of over 0.5 meV per formula unit was kept. The reversed states and any minimum on a route weren't tested so. The cations are in one fixed quasi-random arrangement. Coordinations are Hoppe's effective ones, with their weighted bond lengths. The dopants' and vacancies' sites aren't searched again in the reversed state, so it can differ in energy. Uniform reversal is a climbing elastic band on which the rows of anions along c are held in step, as is the ions' net shift along a and b. The atoms are otherwise free. A barrier is its top over the starting state. That top wasn't tested for a second unstable direction, so a lower way may lie beside it. The polarisation is half the charge that a reversal moves along c, by Berry phases. Those phases, and the images' and the reversed state's energies, are at (¼, ¼, ¼). The steepest slope is the field along c at which the band's own path would run downhill throughout. Nothing is relaxed in a field, so it only estimates the intrinsic coercive field. Real films switch by nuclei and moving walls, at lower fields. The free path holds no atoms, and its barrier depends on the cell's size. It was searched with PET-MAD, on which its way between the saddles rests. The other methods have only the saddle that is highest in the main one.", "known_errors": ["The checks against measurements give mean differences, for r²SCAN+rVV10 unless another method is named. Our marks were set beforehand. A value's is in brackets, and changes between compositions or stresses have to be within 50% of their size, with 80% going the right way.", "The polarisation by the tetragonal route, against spontaneous ones inferred from Y-doped HfO2 films: 12% off on 3 values (mark 20%). This met our marks.", "That polarisation, against √3 times the remanent one of (111) HfO2 films with Ce, Y or Zr: 2.1 times as large on 5 values (mark 20%); the changes are 46% off; 2 of 2 go the right way. This missed our marks. A remanent value counts only the part of a film that is polar and switches.", "The steepest slope of a uniform reversal's energy against its polarisation, on the route where it's least, against the coercive fields along c of (111) HfO2 films with Ce, Y or Zr: 7.7 times as large on 5 values (mark 50%). This missed our marks. Films switch by nuclei and moving walls.", "Barriers have no measured values. Other dopants weren't checked, nor the effects of vacancies or strain.", "VASP's r²SCAN+rVV10 differs by 4% on 22 barriers (of 74 meV per formula unit on average).", "In undoped crystals, on 24 barriers (of 106 meV per formula unit on average), the differences from the RPA are 5% for r²SCAN+rVV10, 7% for r²SCAN, 5% for PBEsol, 9% for LDA and 12% for HSE06.", "The free path is searched twice, the second time harder, and the lower sound one is kept. ", "Our DFT code warns that the Berry phases' mesh is coarse, but 2×2×4 k-points changed 15 polarisations by 0.3% at most.", "Another quasi-random arrangement of the dopants changed 48 uniform barriers by 11% on average, and 37 meV per formula unit at most."], "doubts": ["Some of these results are doubtful; see the notes after them."], "starting_state": {"r²SCAN+rVV10": {"a_b_c_A": [5.35, 5.135, 5.015], "angles_deg": [89.7, 90.0, 90.0], "volume_per_cation_site_A3": 34.44, "by_element": {"Y": {"coordination": 6.3, "bond_A": 2.273, "bader_charge_e": 2.24}, "Hf": {"coordination": 6.5, "bond_A": 2.14, "bader_charge_e": 2.73}, "O": {"coordination": 3.3, "bond_A": 2.145, "bader_charge_e": -1.37}}, "mean_anion_shifts_from_fluorite_A": {"tetragonal_along_a": 0.366, "polar_along_c": 0.251, "antipolar_along_c": 0.261}, "mean_stress_in_the_plane_GPa": 8.4}, "gap_eV": {"r²SCAN+rVV10": 3.83, "HSE06": 4.95}}, "uniform_reversal": {"by the tetragonal structure": {"motion": "The threefold oxygens go back through their fluorite sites, and the same layers end polar.", "barrier_meV_per_formula_unit": {"r²SCAN+rVV10": 58.3, "LDA": 60.9, "HSE06": 50.1}, "polarisation_uC_per_cm2": {"r²SCAN+rVV10": 42.2, "r²SCAN": 39.8, "PBEsol": 42.9, "LDA": 46.4}, "reversed_state's_energy_meV_per_formula_unit": {"r²SCAN+rVV10": 16.0, "r²SCAN": 15.8, "PBEsol": 14.1, "LDA": 14.5}, "no_field": "In r²SCAN+rVV10, r²SCAN, PBEsol and LDA the band takes another way, or is too irregular for one.", "r²SCAN+rVV10": {"tetragonal_minimum": "none, so the band may pass by other structures", "note": "A structure on the way lies below both polar states, so they're only metastable against it.", "anions'_mean_travel_against_the_cations_A": 0.496, "effective_charge_of_an_anion_over_that_travel_e": -1.86, "images": {"charge_switched_uC_per_cm2": [0.0, 5.0, 10.4, 16.1, 22.1, 28.4, 34.2, 39.4, 44.6, 42.7, 41.7, 41.3, 41.7, 42.4, 42.9, 43.1, 43.0, 44.4, 45.3, 43.7, 52.5, 57.8, 65.3, 70.8, 75.7, 80.5, 84.5], "energy_meV_per_formula_unit": [0.0, 6.2, 16.0, 20.2, 15.8, 3.8, -12.9, -33.1, -40.8, -23.0, -0.8, 20.3, 36.6, 47.2, 54.1, 57.6, 58.0, 51.0, 30.8, -8.1, 9.4, 23.9, 32.7, 33.7, 29.7, 21.7, 16.0], "largest_force_left_eV_per_A": 0.07}}, "top": {"r²SCAN+rVV10": {"a_b_c_A": [5.35, 5.135, 5.056], "angles_deg": [91.0, 94.0, 90.0], "volume_per_cation_site_A3": 34.63, "by_element": {"Y": {"coordination": 6.5, "bond_A": 2.273, "bader_charge_e": 2.25}, "Hf": {"coordination": 5.9, "bond_A": 2.112, "bader_charge_e": 2.73}, "O": {"coordination": 3.0, "bond_A": 2.12, "bader_charge_e": -1.37}}, "mean_anion_shifts_from_fluorite_A": {"tetragonal_along_a": 0.341, "polar_along_c": -0.003, "antipolar_along_c": -0.054}, "mean_stress_in_the_plane_GPa": 4.6}, "gap_eV": {"r²SCAN+rVV10": 4.32, "HSE06": 5.45}}}, "with the layers changing roles": {"motion": "The spacer layers turn polar as the polar ones turn into spacers. Halfway is the Pbcn structure, or the tetragonal one where the antipolar shift vanishes.", "barrier_meV_per_formula_unit": {"r²SCAN+rVV10": 20.6, "PBEsol": 17.2, "LDA": 28.4, "HSE06": 9.6}, "HSE06_along_the_band": {"about": "The r²SCAN+rVV10 top is image 3, where the start is 0. HSE06 was run on each inner image whose r²SCAN+rVV10 energy over the start is positive and exceeds 80% of HSE06's at that top, and its highest counts as its top. Its own path wasn't relaxed.", "energy_by_image_meV_per_formula_unit": {"1": 4.0, "2": 8.9, "3": 9.6, "4": -4.9, "12": 2.8, "13": 8.4, "the band's end": 9.2}}, "polarisation_uC_per_cm2": {"r²SCAN+rVV10": 41.8, "PBEsol": 42.0, "LDA": 46.0}, "steepest_slope_as_a_field_there_and_back_MV_per_cm": {"r²SCAN+rVV10": [21.4, 30.6], "PBEsol": [23.7, 33.8]}, "reversed_state's_energy_meV_per_formula_unit": {"r²SCAN+rVV10": 9.6, "PBEsol": 9.6, "LDA": 11.6}, "no_field": "In LDA the band takes another way, or is too irregular for one.", "antipolar_shift_near_halfway_A": {"r²SCAN+rVV10": 0.28, "PBEsol": 0.28, "LDA": 0.28}, "r²SCAN+rVV10": {"note": "A structure on the way lies below both polar states, so they're only metastable against it.", "anions'_mean_travel_against_the_cations_A": 0.491, "effective_charge_of_an_anion_over_that_travel_e": -1.86, "images": {"charge_switched_uC_per_cm2": [0.0, 5.1, 10.5, 16.7, 26.9, 35.7, 41.6, 43.2, 47.3, 53.4, 61.4, 70.0, 74.0, 79.0, 83.6], "energy_meV_per_formula_unit": [0.0, 7.8, 16.5, 20.6, 9.7, -16.6, -44.0, -57.8, -46.4, -19.0, -0.1, 1.2, 9.3, 12.3, 9.6], "largest_force_left_eV_per_A": 0.05}}, "top": {"r²SCAN+rVV10": {"a_b_c_A": [5.35, 5.135, 5.068], "angles_deg": [89.9, 93.3, 90.0], "volume_per_cation_site_A3": 34.74, "by_element": {"Y": {"coordination": 6.4, "bond_A": 2.275, "bader_charge_e": 2.25}, "Hf": {"coordination": 6.2, "bond_A": 2.116, "bader_charge_e": 2.73}, "O": {"coordination": 3.2, "bond_A": 2.124, "bader_charge_e": -1.37}}, "mean_anion_shifts_from_fluorite_A": {"tetragonal_along_a": 0.386, "polar_along_c": 0.155, "antipolar_along_c": 0.244}, "mean_stress_in_the_plane_GPa": 4.2}, "gap_eV": {"r²SCAN+rVV10": 3.89, "HSE06": 5.02}}}, "across the cation planes": {"motion": "The threefold oxygens go on through a plane of cations, by the Pbcm structure. That moves charge the opposite way to the other two routes.", "barrier_meV_per_formula_unit": {"r²SCAN+rVV10": 167.9, "r²SCAN": 185.7, "PBEsol": 168.0, "LDA": 157.7, "HSE06": 202.3}, "polarisation_uC_per_cm2": {"r²SCAN+rVV10": 69.9, "r²SCAN": 71.8, "PBEsol": 69.3, "LDA": 67.7}, "steepest_slope_as_a_field_there_and_back_MV_per_cm": {"r²SCAN+rVV10": [17.6, 17.1], "r²SCAN": [18.7, 18.3], "PBEsol": [17.7, 17.3], "LDA": [17.7, 17.0]}, "reversed_state's_energy_meV_per_formula_unit": {"r²SCAN+rVV10": 3.9, "r²SCAN": 4.1, "PBEsol": 3.6, "LDA": 3.4}, "r²SCAN+rVV10": {"anions'_mean_travel_against_the_cations_A": 0.732, "effective_charge_of_an_anion_over_that_travel_e": -2.09, "images": {"charge_switched_uC_per_cm2": [0.0, 8.2, 18.8, 32.8, 50.2, 69.4, 89.0, 106.7, 121.1, 131.7, 139.7], "energy_meV_per_formula_unit": [0.0, 10.1, 46.5, 97.0, 146.4, 167.7, 147.0, 97.7, 45.8, 13.0, 3.9], "largest_force_left_eV_per_A": 0.07}}, "top": {"r²SCAN+rVV10": {"a_b_c_A": [5.35, 5.135, 4.857], "angles_deg": [90.8, 89.9, 90.0], "volume_per_cation_site_A3": 33.35, "by_element": {"Y": {"coordination": 6.3, "bond_A": 2.286, "bader_charge_e": 2.24}, "Hf": {"coordination": 6.3, "bond_A": 2.14, "bader_charge_e": 2.72}, "O": {"coordination": 3.2, "bond_A": 2.135, "bader_charge_e": -1.37}}, "mean_anion_shifts_from_fluorite_A": {"tetragonal_along_a": 0.355, "polar_along_c": 0.597, "antipolar_along_c": 0.596}, "mean_stress_in_the_plane_GPa": 9.0}, "gap_eV": {"r²SCAN+rVV10": 3.58, "HSE06": 4.68}}}}, "easiest_uniform_route": {"r²SCAN+rVV10": "with the layers changing roles", "LDA": "with the layers changing roles", "HSE06": "with the layers changing roles"}, "lowest_free_path_found": {"search": "PET-MAD relaxed 14 paths, towards 3 reversed states. The one that was kept, by its r²SCAN+rVV10 top, began as the route with the layers changing roles, taken as a moving front. It has 2 high summits in PET-MAD, of which r²SCAN+rVV10 refined 1.", "barrier_meV_per_formula_unit": {"r²SCAN+rVV10": 9.5}, "note": "Its rows of oxygen are in step at its top, as at a saddle of uniform reversal, though a single atom can lead the motion there. That top is lower than the bands above found.", "PET-MAD": {"deepest_well_on_the_way_under_both_polar_states_meV_per_formula_unit": 75}, "r²SCAN+rVV10": {"barrier_eV_per_cell": 0.3, "rows_of_oxygen_at_the_top": {"under a fifth of the way": 2, "on their way": 14, "over four fifths of the way": 0}}, "top": {"r²SCAN+rVV10": {"a_b_c_A": [5.35, 5.135, 5.079], "angles_deg": [89.9, 94.8, 90.0], "volume_per_cation_site_A3": 34.75, "by_element": {"Y": {"coordination": 6.4, "bond_A": 2.251, "bader_charge_e": 2.24}, "Hf": {"coordination": 6.3, "bond_A": 2.121, "bader_charge_e": 2.73}, "O": {"coordination": 3.3, "bond_A": 2.131, "bader_charge_e": -1.37}}, "mean_anion_shifts_from_fluorite_A": {"tetragonal_along_a": 0.401, "polar_along_c": 0.122, "antipolar_along_c": 0.278}, "mean_stress_in_the_plane_GPa": 3.9}, "gap_eV": {"r²SCAN+rVV10": 4.04, "HSE06": 5.18}}}, "changes": {"from": "HfO2 with Y on 6.25% of the cation sites and compensating vacancies on 1.56% of the O sites, as a (001) film at 0% biaxial strain", "the barrier to uniform reversal by the tetragonal structure, in meV per formula unit": {"r²SCAN+rVV10": -12.3, "LDA": -2.2, "HSE06": -16.1, "methods_agree_on_the_sign": "yes among these, but there is no value in r²SCAN and PBEsol"}, "the barrier to uniform reversal with the layers changing roles, in meV per formula unit": "Not compared, as the two cases' bands pass by different structures halfway.", "the barrier to uniform reversal across the cation planes, in meV per formula unit": {"r²SCAN+rVV10": 1.4, "r²SCAN": 7.6, "PBEsol": 1.1, "LDA": -7.1, "HSE06": 8.3, "methods_agree_on_the_sign": "no"}, "the barrier on the lowest free path found, in meV per formula unit": {"r²SCAN+rVV10": -24.9, "note": "The other case's record lists a doubt on this. The two paths lead to different reversed states, by different routes, which the methods can rank differently. The two paths differ in kind, as only one has its rows in step at its top."}, "the polarisation that reverses by the tetragonal structure, in μC/cm²": {"r²SCAN+rVV10": -6.8, "r²SCAN": -7.6, "PBEsol": -6.6, "LDA": -5.3, "methods_agree_on_the_sign": "yes"}, "the polarisation that reverses across the cation planes, in μC/cm²": {"r²SCAN+rVV10": 2.4, "r²SCAN": 3.2, "PBEsol": 2.1, "LDA": 0.7, "methods_agree_on_the_sign": "yes"}}, "r²SCAN+rVV10_structure_at_the_top_with_the_layers_changing_roles": {"cell_A": [[10.699, 0.0, 0.0], [0.0, 10.27, 0.0], [-0.589, 0.022, 10.119]], "fractional_positions": {"Y": "0.0068 0.0094 0.0058; 0.2377 0.5045 0.2644", "Hf": "0.0244 0.0107 0.5011; 0.9825 0.2510 0.2582; 0.9782 0.2601 0.7671; 0.0114 0.5137 0.0039; 0.0210 0.5099 0.5010; 0.9859 0.7468 0.2555; 0.9788 0.7511 0.7590; 0.2325 0.0027 0.2626; 0.2294 0.9862 0.7633; 0.2539 0.2285 0.9840; 0.2744 0.2372 0.5035; 0.2292 0.4993 0.7601; 0.2604 0.7384 0.0047; 0.2715 0.7405 0.5021; 0.5095 0.0155 0.0035; 0.5287 0.0110 0.5069; 0.5040 0.2429 0.2652; 0.4834 0.2640 0.7690; 0.5105 0.5162 0.0023; 0.5183 0.5162 0.4960; 0.4843 0.7563 0.2599; 0.4790 0.7539 0.7622; 0.7393 0.0028 0.2542; 0.7348 0.9861 0.7708; 0.7594 0.2406 0.0023; 0.7768 0.2348 0.5050; 0.7307 0.5013 0.2588; 0.7285 0.4988 0.7565; 0.7619 0.7352 0.0019; 0.7732 0.7392 0.4972", "O": "0.1542 0.1423 0.1284; 0.1139 0.1427 0.3756; 0.1794 0.1109 0.6159; 0.1124 0.1418 0.8661; 0.0691 0.3972 0.1672; 0.1691 0.3944 0.4350; 0.0641 0.4051 0.6766; 0.1645 0.3978 0.9266; 0.1353 0.6455 0.1200; 0.1137 0.6411 0.3760; 0.1610 0.6265 0.6198; 0.1036 0.6323 0.8697; 0.0694 0.9051 0.1881; 0.1808 0.9029 0.4262; 0.0651 0.8995 0.6713; 0.1593 0.8856 0.9169; 0.3974 0.1517 0.1194; 0.3705 0.1119 0.3732; 0.4331 0.1441 0.6161; 0.3569 0.1086 0.8698; 0.4091 0.3633 0.3908; 0.3151 0.3481 0.6764; 0.4057 0.3570 0.9310; 0.3944 0.6203 0.1239; 0.3708 0.6242 0.3785; 0.4105 0.6237 0.6229; 0.3554 0.6147 0.8740; 0.3183 0.8556 0.1691; 0.4289 0.8562 0.4231; 0.3195 0.8486 0.6702; 0.4107 0.8574 0.9208; 0.6425 0.1391 0.1293; 0.6231 0.1382 0.3812; 0.6811 0.1100 0.6220; 0.6039 0.1382 0.8771; 0.5533 0.4060 0.1709; 0.6662 0.3926 0.4175; 0.5633 0.4035 0.6666; 0.6541 0.3944 0.9159; 0.6438 0.6319 0.1232; 0.6135 0.6405 0.3717; 0.6598 0.6243 0.6157; 0.6070 0.6398 0.8730; 0.5636 0.9120 0.1731; 0.6775 0.8969 0.4148; 0.5678 0.8992 0.6746; 0.6573 0.8975 0.9303; 0.8848 0.1232 0.1329; 0.8664 0.1041 0.3802; 0.9293 0.1377 0.6189; 0.8505 0.1199 0.8706; 0.8108 0.3529 0.1695; 0.9202 0.3521 0.4175; 0.8145 0.3510 0.6712; 0.9097 0.3554 0.9271; 0.8927 0.6173 0.1217; 0.8622 0.6074 0.3715; 0.9094 0.6230 0.6199; 0.8542 0.6079 0.8731; 0.8176 0.8471 0.1716; 0.9307 0.8451 0.4256; 0.8156 0.8466 0.6681; 0.8978 0.8497 0.9108"}}, "notes_on_the_results": {"doubts": ["In r²SCAN the band by the tetragonal structure falls into another phase, and has its top between two forms of that, so its top (47.6 meV per formula unit) isn't counted as this route's barrier.", "In PBEsol the band by the tetragonal structure falls into another phase, and has its top between two forms of that, so its top (50.3 meV per formula unit) isn't counted as this route's barrier.", "In r²SCAN, the reversed state of the route with the layers changing roles relaxed to a structure nearer to the monoclinic phase. It ended 0.09 Å rms from the pure monoclinic phase, with 0 atoms over 0.7 Å from its sites, and 10% of the way to the tetragonal phase.", "In r²SCAN+rVV10 the band with the layers changing roles passes through a structure 58 meV per formula unit below both polar states. The barrier that is given counts from the start, and the climb out of that structure is larger.", "The free path reaches the same state as the route with the layers changing roles over a lower top whose rows are also in step, so that band's barrier may be only an upper bound. The rest of the free path needn't be uniform, though.", "In PET-MAD the free path passes through a structure 75 meV per formula unit below both polar states. The barrier that is given counts from the start, and the climb out of that structure is larger.", "The structure found as the free path's top lies no higher than an end of its path in HSE06 (-1.9 meV per formula unit), so it's no top there, and isn't given as a barrier.", "r²SCAN+rVV10 found no saddle near the free path's top, which was only relaxed across PET-MAD's path, and wasn't relaxed in other functionals.", "The free path's top lies at 0.29 eV a cell in PET-MAD and 0.30 in r²SCAN+rVV10, where an atom has moved 0.72 Å from the path. So the search is a poor guide here, and it wasn't tested that this saddle still joins the two states."]}, "run_times": ["tighter r²SCAN+rVV10 relaxations of the phases in our DFT code, 6 runs (95 atoms): 60 to 303 s each on 8 vCPUs (AMD EPYC 9755, Intel Xeon).", "one route's r²SCAN+rVV10 relaxations and elastic bands in our DFT code, with starts and steps from PET-MAD, 3 runs (95 atoms): 858 to 3,076 s each on 8 vCPUs (AMD EPYC 9755, Intel Xeon 6975P-C).", "a search for paths with PET-MAD, and its r²SCAN+rVV10 saddles in our DFT code, 2 runs (95 atoms): 1,110 to 1,868 s each on 16 vCPUs (AMD EPYC 9755, Intel Xeon 6975P-C).", "r²SCAN+rVV10 single points in our DFT code, with a search for lower electronic states and Bader charges (95 atoms): 2,074 s on 8 vCPUs (AMD EPYC 9755).", "the phases, bands and saddle relaxed again in r²SCAN, in our DFT code, with steps from PET-MAD (95 atoms): 2,374 s on 8 vCPUs (AMD EPYC 9755).", "tighter r²SCAN relaxations of the phases in our DFT code (95 atoms): 412 s on 8 vCPUs (AMD EPYC 9755).", "r²SCAN single points in our DFT code, with a search for lower electronic states (95 atoms): 699 s on 8 vCPUs (AMD EPYC 9755).", "the phases, bands and saddle relaxed again in PBEsol, in our DFT code, with steps from PET-MAD (95 atoms): 1,806 s on 8 vCPUs (AMD EPYC 9755).", "tighter PBEsol relaxations of the phases in our DFT code (95 atoms): 299 s on 8 vCPUs (AMD EPYC 9755).", "PBEsol single points in our DFT code, with a search for lower electronic states (95 atoms): 217 s on 8 vCPUs (AMD EPYC 9755).", "the phases, bands and saddle relaxed again in LDA, in our DFT code, with steps from PET-MAD (95 atoms): 2,085 s on 8 vCPUs (AMD EPYC 9755).", "tighter LDA relaxations of the phases in our DFT code (95 atoms): 219 s on 8 vCPUs (AMD EPYC 9755).", "LDA single points in our DFT code, with a search for lower electronic states (95 atoms): 195 s on 8 vCPUs (AMD EPYC 9755).", "HSE06 single points in our DFT code, with a search for lower electronic states, 3 runs (95 atoms): 17 to 80 s each on one H100.", "r²SCAN+rVV10 single points in our DFT code, with a search for lower electronic states and Berry phases (95 atoms): 4,957 s on 8 vCPUs (Intel Xeon 6975P-C).", "r²SCAN single points in our DFT code, with a search for lower electronic states and Berry phases (95 atoms): 2,598 s on 8 vCPUs (AMD EPYC 9755).", "PBEsol single points in our DFT code, with a search for lower electronic states and Berry phases (95 atoms): 1,125 s on 8 vCPUs (AMD EPYC 9755).", "LDA single points in our DFT code, with a search for lower electronic states and Berry phases (95 atoms): 999 s on 8 vCPUs (AMD EPYC 9755)."]}